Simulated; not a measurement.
{"material": "amorphous Al₅₁Si₄₉ oxynitride with 22% N", "family": "amorphous high-κ oxides", "design": {"base": "Al", "second": "Si", "second_percent": 49, "third": null, "third_percent": 0, "fourth": null, "fourth_percent": 0, "nitrogen": 22}, "nominal_atomic_percent": {"Al": 19.83, "N": 13.45, "O": 47.67, "Si": 19.05}, "method": "One cell of this glass, which learned potentials quenched from the melt and DFT then relaxed. One cell's values scatter about the glass's. Springs kept the hot anions from pairing. So fast a quench leaves more disorder than a real glass has, and the composition may really crystallise or unmix. VASP then calculated the cells in r²SCAN+rVV10 at one k-point, without spin. A learned potential proposes how the ions follow a strain or a field, and directions in which it slides are pinned. That can leave one cell's modulus a fifth too high. The moduli are Voigt's averages, an upper bound. Neighbours are counted within 1.32 times the cation's usual distance to its three nearest anions, and their means are over the cations. The mean bond length averages each kind of bond's median. The formation energy is from the elements' crystals and molecules, with no correction. The electrons' responses are plain r²SCAN's. The spectrum is of independent electrons on a finer mesh, with the empty bands raised by HSE06's shift. Tauc's line is fitted where α is 30,000 to 200,000 per cm, and no gap is given where it ends well below the cells' lowest transitions. The index is at 633 nm, from ε∞ in a finite field, with that spectrum's dispersion.", "check_against_measurements": {"summary": "Against measurements on dense films and bulk glasses of oxides and oxynitrides, this method's mean error, and its root-mean-square error in a change, were: density 1% low and 5% (45 cases); Young's modulus 18% low and 21% (29 cases); index 1% high and 3% (34 cases); dielectric constant κ 3% low and 37% (76 cases); Tauc gap 13% low and 23% (31 cases, and 1 with no value). Over amorphous materials of all sorts, they were 1% high and 2% for 50 bond lengths, and 1% high and 13% for 53 coordination numbers. No formation energy or thermal conductivity was compared.", "properties": {"density": {"bar": "met", "least_change_taken_as_resolved": "12%"}, "Young's modulus": {"bar": "missed, with an error in a change of 21% (23% among films), against a bar of 11% and 64% for predicting no change", "least_change_taken_as_resolved": "26%"}, "refractive index": {"bar": "missed, with an error in a change of 4.1% among films, against a bar of 3.5% and 19% for predicting no change", "least_change_taken_as_resolved": "7%"}, "dielectric constant κ": {"bar": "missed, with an error in a change of 37% (45% among films), against a bar of 15% and 90% for predicting no change", "least_change_taken_as_resolved": "57%"}, "Tauc gap": {"bar": "missed, with an error in a change of 23%, against a bar of 9% and 39% for predicting no change", "least_change_taken_as_resolved": "26%"}, "mean bond length": {"bar": "missed, with an error in a change of 2.7% among films, against a bar of 2% and 22% for predicting no change", "least_change_taken_as_resolved": "4%"}, "mean coordination number": {"bar": "missed, with an error in a change of 13% (15% among films), against a bar of 10% and 69% for predicting no change", "least_change_taken_as_resolved": "17%"}}}, "atoms_in_the_cell": {"Al": 21, "N": 13, "O": 48, "Si": 18}, "density_g_per_cm3": 2.904, "youngs_modulus_gpa": 146.232, "mean_coordination": 4.256, "mean_bond_length_angstrom": 1.763, "formation_energy_ev_per_atom": -2.623, "static_dielectric_constant": 7.185, "refractive_index": 1.704, "tauc_gap_ev": 5.531, "bulk_modulus_gpa": 93.061, "shear_modulus_gpa": 59.055, "electronic_dielectric_constant": 2.854, "hse06_gap_between_levels_at_gamma_ev": 4.519, "failures": [], "structure_from_the_learned_potential": {"cubic_cell_side_angstrom": 10.518, "positions_angstrom": {"Al": [[6.973, 0.69, 7.342], [4.592, 1.651, 8.838], [6.181, 8.37, 8.648], [9.402, 6.582, 1.612], [7.636, 0.343, 9.888], [9.826, 10.197, 7.452], [1.301, 2.498, 5.371], [7.517, 0.088, 2.677], [3.093, 3.902, 8.268], [4.262, 8.539, 3.175], [6.295, 9.506, 5.38], [0.152, 4.411, 2.798], [1.11, 7.479, 3.454], [6.097, 6.079, 1.648], [9.195, 8.672, 4.621], [4.167, 1.62, 5.621], [0.338, 3.416, 8.235], [0.097, 1.616, 2.582], [1.563, 9.206, 8.881], [7.888, 6.005, 9.825], [1.113, 4.477, 0.031]], "N": [[4.487, 2.678, 7.266], [4.193, 10.106, 1.932], [8.536, 4.809, 5.645], [2.772, 6.682, 5.603], [4.81, 8.52, 4.869], [5.986, 0.822, 5.685], [1.148, 0.126, 2.049], [6.373, 1.418, 3.022], [2.385, 1.126, 5.906], [10.091, 8.15, 2.618], [6.599, 5.515, 3.395], [6.185, 6.676, 9.562], [5.818, 3.409, 5.105]], "O": [[7.388, 2.624, 7.112], [4.964, 4.853, 1.098], [7.74, 9.015, 9.484], [8.557, 0.573, 8.242], [8.245, 4.345, 10.385], [2.414, 3.942, 1.041], [1.465, 4.717, 8.863], [9.534, 7.044, 10.341], [2.137, 4.027, 5.676], [6.655, 9.373, 7.151], [2.523, 8.323, 2.644], [3.857, 4.875, 3.767], [9.678, 9.637, 0.356], [5.282, 7.816, 1.841], [9.44, 9.874, 5.847], [6.228, 4.806, 7.68], [5.095, 9.157, 9.874], [4.007, 3.118, 9.7], [1.88, 2.544, 8.083], [3.847, 1.597, 3.868], [0.195, 6.284, 6.751], [0.267, 5.399, 1.26], [6.186, 0.963, 8.983], [9.289, 0.338, 2.615], [2.005, 8.246, 7.516], [9.276, 5.491, 3.147], [0.642, 8.093, 5.034], [7.698, 6.526, 1.164], [2.141, 9.155, 0.036], [8.348, 7.194, 4.942], [3.81, 5.445, 8.373], [9.788, 3.021, 1.822], [8.274, 1.665, 0.274], [1.35, 5.651, 3.641], [10.248, 8.777, 8.548], [5.237, 5.893, 5.616], [7.539, 9.467, 4.029], [3.362, 0.422, 8.505], [8.292, 2.263, 4.823], [4.975, 7.443, 7.453], [6.833, 10.021, 1.122], [4.402, 2.212, 1.363], [10.321, 2.52, 6.424], [0.704, 2.832, 3.719], [0.91, 0.209, 8.088], [9.364, 4.18, 7.759], [8.414, 6.536, 8.107], [10.49, 3.067, 9.982]], "Si": [[9.051, 3.05, 0.296], [2.459, 9.692, 1.531], [5.397, 4.885, 4.363], [2.568, 5.232, 4.712], [5.93, 3.469, 6.851], [9.245, 8.496, 9.766], [8.083, 5.747, 4.266], [6.684, 1.989, 4.591], [4.722, 1.26, 2.595], [2.207, 1.035, 7.538], [3.975, 3.652, 0.756], [5.291, 5.975, 8.361], [4.393, 7.246, 5.904], [8.767, 3.184, 6.19], [5.409, 9.216, 0.891], [9.208, 5.677, 7.03], [10.237, 9.676, 1.876], [1.358, 7.351, 6.355]]}}, "structure_relaxed_by_dft": {"cubic_cell_side_angstrom": 10.496, "positions_angstrom": {"Al": [[6.969, 0.69, 7.327], [4.581, 1.643, 8.831], [6.16, 8.357, 8.629], [9.387, 6.565, 1.603], [7.621, 0.336, 9.871], [9.807, 10.177, 7.434], [1.31, 2.481, 5.361], [7.508, 0.084, 2.657], [3.085, 3.886, 8.237], [4.249, 8.514, 3.173], [6.297, 9.478, 5.37], [0.155, 4.401, 2.794], [1.108, 7.463, 3.452], [6.084, 6.077, 1.644], [9.184, 8.663, 4.602], [4.163, 1.594, 5.613], [0.334, 3.398, 8.211], [0.095, 1.615, 2.578], [1.563, 9.183, 8.869], [7.859, 6.008, 9.813], [1.103, 4.459, 0.031]], "N": [[4.474, 2.664, 7.249], [4.19, 10.087, 1.934], [8.511, 4.805, 5.636], [2.759, 6.677, 5.577], [4.803, 8.511, 4.865], [5.983, 0.817, 5.672], [1.152, 0.141, 2.041], [6.373, 1.422, 3.007], [2.386, 1.095, 5.886], [10.067, 8.138, 2.615], [6.587, 5.515, 3.387], [6.153, 6.668, 9.552], [5.822, 3.409, 5.094]], "O": [[7.378, 2.61, 7.099], [4.963, 4.836, 1.101], [7.718, 8.986, 9.465], [8.545, 0.57, 8.236], [8.211, 4.346, 10.371], [2.403, 3.926, 1.047], [1.458, 4.698, 8.842], [9.524, 7.021, 10.312], [2.151, 4.009, 5.672], [6.647, 9.353, 7.139], [2.514, 8.303, 2.645], [3.851, 4.871, 3.751], [9.656, 9.624, 0.343], [5.261, 7.792, 1.836], [9.404, 9.873, 5.827], [6.215, 4.79, 7.679], [5.068, 9.146, 9.846], [3.997, 3.122, 9.674], [1.879, 2.53, 8.057], [3.853, 1.627, 3.864], [0.197, 6.269, 6.747], [0.268, 5.389, 1.255], [6.173, 0.958, 8.962], [9.274, 0.343, 2.605], [2.014, 8.237, 7.498], [9.254, 5.476, 3.136], [0.624, 8.086, 5.027], [7.682, 6.538, 1.165], [2.123, 9.117, 0.045], [8.34, 7.186, 4.94], [3.789, 5.435, 8.329], [9.768, 3.021, 1.82], [8.241, 1.659, 0.288], [1.337, 5.636, 3.638], [10.229, 8.75, 8.514], [5.212, 5.875, 5.613], [7.52, 9.441, 4.007], [3.352, 0.413, 8.499], [8.29, 2.262, 4.813], [4.965, 7.434, 7.439], [6.823, 9.986, 1.113], [4.39, 2.192, 1.344], [10.309, 2.512, 6.422], [0.707, 2.828, 3.716], [0.904, 0.204, 8.078], [9.339, 4.173, 7.738], [8.388, 6.536, 8.094], [10.453, 3.051, 9.954]], "Si": [[9.016, 3.046, 0.301], [2.455, 9.673, 1.532], [5.392, 4.878, 4.352], [2.564, 5.219, 4.7], [5.917, 3.461, 6.838], [9.228, 8.472, 9.735], [8.065, 5.741, 4.258], [6.679, 1.988, 4.579], [4.724, 1.264, 2.593], [2.202, 1.017, 7.519], [3.967, 3.642, 0.755], [5.273, 5.966, 8.348], [4.38, 7.24, 5.893], [8.754, 3.183, 6.185], [5.393, 9.19, 0.884], [9.18, 5.675, 7.013], [10.224, 9.659, 1.862], [1.35, 7.346, 6.341]]}}, "run_times": ["melt and quench on the learned potential PET-MAD-S 1.6, 6 runs (98 to 103 atoms): 3,811 to 4,343 s each on 4 vCPUs (Intel Xeon).", "r²SCAN+rVV10 relaxation in VASP, 6 runs (98 to 103 atoms): 164 to 211 s each on 16 vCPUs (Intel Xeon).", "r²SCAN response to a field in VASP, 4 runs (98 to 100 atoms): 434 to 906 s each on 16 vCPUs (AMD EPYC, Intel Xeon).", "r²SCAN+rVV10 force constants in VASP, 4 runs (98 to 100 atoms): 341 to 856 s each on 16 vCPUs (AMD EPYC, Intel Xeon).", "r²SCAN+rVV10 elastic constants in VASP, 6 runs (98 to 103 atoms): 501 to 906 s each on 16 vCPUs (AMD EPYC, Intel Xeon).", "HSE06 levels in VASP, 4 runs (98 to 100 atoms): 95 to 133 s each on 16 vCPUs (AMD EPYC, Intel Xeon).", "r²SCAN optical spectrum in VASP, 4 runs (98 to 100 atoms): 326 to 423 s each on 16 vCPUs (Intel Xeon)."]}